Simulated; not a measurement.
{"formula": "S", "space_group": "R-3", "property": "relaxed structure and ground state", "method": {"name": "B3LYP", "program": "dft", "in_general": "The crystal is relaxed with density functional theory in a plane-wave PAW code, using B3LYP, a hybrid functional that was fitted to molecules, with a fifth of exact exchange, with spin. DFT starts from a learned potential's guess (PET-MAD or PET-OMat) where that lies near the starting structure, and from the starting structure too where the guess goes far. A few collinear magnetic orders are tried wherever a moment survives, and the relaxation keeps the starting symmetry unless such an order lowers it. All this is at 0 K, for perfectly ordered crystals, without zero-point energy, spin–orbit coupling, a Hubbard U or long-range dispersion forces. Here r²SCAN relaxes each crystal first and searches its magnetic orders. B3LYP then relaxes it again on a coarser k-mesh, and its energy is corrected to the usual mesh by the change that r²SCAN shows between the two. In HSE06, where we tested it, that leaves an error of about 2 meV per atom in an insulator, and up to 20 in a metal. Where both functionals give a crystal no moments and a gap of over 0.15 eV, and r²SCAN shows that the coarser mesh displaces its structure, that is corrected in the same way."}, "caution": "Some of these results are doubtful; see the notes after them.", "structure": {"cell": {"a": 16.332, "c": 8.629}, "sites": [["S", "18f", 0.0298, 0.1271, 0.0515]], "relaxed_in": "B3LYP", "starting_structure": "a measured one from the Crystallography Open Database", "before_relaxation": {"space_group": "R-3", "cell": {"a": 10.818, "c": 4.28}, "sites": [["S", "18f", 0.0428, 0.1882, 0.1055]]}}, "values": {"volume_Å3_per_atom": 110.73, "density_g_per_cm3": 0.48, "formation_energy_eV_per_atom": 0.062, "band_gap_eV": 4.37, "least_direct_gap_eV": 4.37, "magnetic_order": "none"}, "measured": ["The calculation began from the structure of COD 9012311 (Donohue et al., Journal of the American Chemical Society, 1961, doi:10.1021/ja01479a003)."], "notes_on_the_results": {"notes": ["Relaxed S: space group R-3, 6 atoms in the primitive cell, 110.73 Å³ per atom, 0.48 g/cm³", "Neighbours: S has 2 S at 2.08 Å (103° apart).", "The strongest bonds, judged by their lengths, form separate S₆ groups, and the shortest contact between those is S–S at 6.92 Å.", "Formation energy: 0.062 eV per atom, from orthorhombic S₈ (space group Fddd).", "Magnetism: no moments.", "r²SCAN had relaxed the crystal to 25.44 Å³ per atom.", "Band gap (B3LYP): 4.37 eV, direct, at the zone-boundary point k = (0.5, 0.5, 0). The valence bands are as high at the zone-boundary point k = (0.5, 0, 0.5), to within 0.01 eV. On this structure r²SCAN's gap is 3.18 eV, and direct, at the zone-boundary point k = (0.5, 0, 0.5). Here k is in the reciprocal axes of the conventional cell."], "on_the_method": {"caveats": ["Its layers, chains or molecules are all but unbound in this functional, so its volume probably depends on where the relaxation stopped."]}}, "run_times": {"this_calculation": ["r²SCAN single point, 3 runs (6 atoms): from 5 s (56 k-points, spin-polarised) to 8 s (80 k-points) on 4 vCPUs (Intel Xeon), summing to 19 s.", "r²SCAN relaxation (6 atoms, 56 k-points, 10 steps): 7 s on 4 vCPUs (AMD EPYC).", "r²SCAN relaxation (6 atoms, 320 k-points, 2 steps): 4 s on 16 vCPUs (AMD EPYC).", "B3LYP relaxation, 2 runs (6 atoms): 16 s (3×3×3 k-mesh, 2 steps) and 3.5 min (54 k-points, 25 steps) on 16 vCPUs.", "r²SCAN single point with band energies, 2 runs (6 atoms, 3×3×3 k-mesh): 13 s (bands at 26 k-points) and 17 s (bands at 47 k-points) on 4 vCPUs (Intel Xeon).", "B3LYP single point with band energies (6 atoms, 3×3×3 k-mesh, bands at 2 k-points): 17 s on 32 vCPUs (Intel Xeon).", "Together these used 75 vCPU-minutes."]}}